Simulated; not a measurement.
{"formula": "Ti2Ni2InBi", "space_group": "I-42d", "property": "orbital make-up of the electronic states", "method": {"name": "r²SCAN, with Löwdin's projections of the states", "program": "our DFT code", "known_error": "In our tests on 61 crystals, our DFT code and VASP agreed within 0.05 eV on a centre and 1 point on a share nine times in ten, but another choice of orbitals often changes a share by 10 to 60% of itself, and typically moves a centre by 0.1 eV, or by 0.3 for an early metal's d and 0.7 for a metal's p."}, "notes": ["Our DFT code projects the states on free atoms' orbitals, made orthogonal by Löwdin's method, and our own script averages over energy, so counts and shares are approximate.", "A shell's centre is the mean energy of the middle 80% of its filled states, over all its element's atoms, and its marks are the means around their 10% and 90% points. Its count includes its share of the bonds, so a formally empty shell has one too.", "Energies are from the valence-band top, and states are counted down to −12 eV, or −17 for Ti 3d, In 5s, In 5p, Bi 6s and Bi 6p. A shell may have gaps between its marks, so its centre is a mean and needn't be a level. Weight in a distant band can pull a mark far out, and the centre too.", "The shares of the highest filled and the lowest empty state are means over any states that are degenerate with them. Those within 0.3 eV can differ, since a flatter band nearby can outweigh that state.", "The rest of the states lies in shells that aren't named, such as most elements' outer s, or in no orbital, as between the atoms. Most metals' empty p shells aren't projected on, so their neighbours' counts and shares take in part of that weight.", "These states are calculated without spin–orbit coupling, which would split Bi 6p and In 5p.", "The remaining notes are on the crystal's structure and ground state.", "Without spin–orbit coupling, the gap in r²SCAN of a compound of Pb, Bi or Po can be far wider than the real one, as it is in PbTe and Bi₂Te₃."], "structure": {"cell": {"a": 5.971, "c": 11.973}, "sites": [["Ti", "8c", 0, 0, 0.2436], ["Ni", "8d", 0.2489, 0.25, 0.125], ["In", "4a", 0, 0, 0], ["Bi", "4b", 0, 0, 0.5]], "relaxed_in": "r²SCAN", "starting_structure": "a calculated one from the Open Quantum Materials Database"}, "values": {"filled_shells": {"Ti 3d": {"electrons_per_atom": 2.9, "centre_eV": -1.53, "lower_mark_eV": -4.2, "upper_mark_eV": -0.3}, "Ni 3d": {"electrons_per_atom": 8.8, "centre_eV": -2.16, "lower_mark_eV": -3.1, "upper_mark_eV": -1.3}, "In 5s": {"electrons_per_atom": 1.3, "centre_eV": -5.94, "lower_mark_eV": -7.2, "upper_mark_eV": -3.0}, "In 5p": {"electrons_per_atom": 2.7, "centre_eV": -2.14, "lower_mark_eV": -5.0, "upper_mark_eV": -0.4}, "Bi 6s": {"electrons_per_atom": 1.7, "centre_eV": -11.74, "lower_mark_eV": -12.2, "upper_mark_eV": -8.0}, "Bi 6p": {"electrons_per_atom": 3.8, "centre_eV": -3.48, "lower_mark_eV": -5.3, "upper_mark_eV": -1.0}}, "shares_within_0.3_eV_of_the_valence_band_top_percent": {"Ti 3d": 73, "In 5p": 12, "Ni 3d": 6, "Bi 6p": 2, "the rest": 6}, "shares_within_0.3_eV_of_the_conduction_band_bottom_percent": {"Ti 3d": 57, "Ni 3d": 28, "In 5p": 8, "Bi 6p": 4, "the rest": 3}, "shares_of_the_highest_filled_state_percent": {"Ti 3d": 87, "In 5p": 2, "Ni 3d": 2, "Bi 6p": 1, "the rest": 7}, "shares_of_the_lowest_empty_state_percent": {"Ti 3d": 50, "Ni 3d": 34, "In 5p": 10, "Bi 6p": 4, "the rest": 2}}, "ground_state": {"method": "r²SCAN", "program": "our DFT code", "energy_above_hull_meV_per_atom": 0, "magnetic_order": "none"}, "run_times": {"this_property": ["Our DFT code, r²SCAN single point with density of states (12 atoms, 6×6×6 k-mesh, 11×11×11 k-mesh for the density of states): 46 s on 16 vCPUs (AMD EPYC)."]}}